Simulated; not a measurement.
{"material": "amorphous SiO₂/largely crystalline HfO₂ with an oxide layer of 75% Mg and 25% W", "family": "dipole layers between amorphous silica and largely crystalline hafnia", "design": {"dopant": "Mg", "codopant": "W", "share": 25}, "added_cations_1e14_per_cm2": {"Mg": 5.44, "W": 1.81}, "method": "Learned potentials made this structure. NEP89 quenched the two films, and PET-MAD relaxed them, and then, with every mass set to 25 u, melted the middle of the stack at 5000 K, held it at 3200 K for 4.5 ps, cooled it to 1400 K in 9 ps and then to 100 K, and relaxed it. r²SCAN at 500 eV (PAW, Γ point, dipole correction) then relaxed it for up to 12 steps, towards 0.12 eV/Å. Atoms tagged 0 stayed where the potentials put them, and those tagged 2 moved as one body. The undoped stacks' and crystalline oxides' values were calculated beforehand in the DFT code, with the same PAW files. A threshold shift is the vacuum step of a blank, which is the same stack with a layer of HfO₂, less this stack's.", "check_against_measurements": "This method missed its check: for six elements, differences between mean shifts were 0.32 V off, where 0.25 was allowed and predicting no change gives 0.44. That supports a large change's direction, and not its size. The other quantities are unchecked. No measured shift was compared for W.", "limits": "There is no silicon channel, gate metal or fixed charge, and the layer was put at the interface by hand. The potentials have no explicit long-range electrostatics. PET-MAD's energies favour large dipoles more than r²SCAN's do, so it probably exaggerates differences between layers. The slab's free faces can set its gap. The melt's height is fixed by an assumed volume for each oxide, which the added thickness mostly repeats.", "note": "This is one small glass. Its step scatters from glass to glass by 0.6 to 1.2 V, depending on the layer, so only the mean of many is a prediction. A state's shares are as the DFT code divides it among the atoms, and another division would give other shares.", "zero_of_the_shifts": "The blank only adds HfO₂ to HfO₂, which should shift nothing, yet its vacuum step lies 0.26 ± 0.05 V from that of the stack with no layer, for an unknown cause. So the zero of these shifts is unsure by about that much, and those from the blank were mostly more negative than the measured ones. This layer's mean shift is negative from the blank and positive from the stack with no layer, so the calculation doesn't show which way it moves a threshold.", "threshold_shift_of_all_cells_V": {"mean": -0.252, "standard_error": 0.067, "cells": 127, "mean_from_the_stack_with_no_layer": 0.016}, "r2SCAN": {"vacuum_step_hafnia_less_silica_eV": 0.005, "slab_gap_eV": 2.971, "highest_filled_state_shares": {"O": 0.96, "Si": 0.0, "Hf": 0.04, "Mg": 0.0, "W": 0.0}, "lowest_empty_state_shares": {"O": 0.37, "Si": 0.01, "Hf": 0.03, "Mg": 0.01, "W": 0.59}, "threshold_shift_V": -1.86, "largest_force_left_eV_per_angstrom": 0.095, "dopants": {"Mg": {"effective_coordination_number": 3.96, "oxygen_bond_angstrom": 2.008, "share_of_its_oxygens_on_Si": 0.29, "share_of_its_oxygens_on_Hf": 0.76}, "W": {"effective_coordination_number": 4.52, "oxygen_bond_angstrom": 1.847, "share_of_its_oxygens_on_Si": 0.11, "share_of_its_oxygens_on_Hf": 0.44}}, "Si_O_Si_bridges": 44, "oxygens_on_one_Si": 8, "O_O_bonds": 0}, "structure_from_the_learned_potentials": {"cell_angstrom": [10.5, 10.5, 29.0], "elements": "O O O O O O O O O O Si O O Si O Si O Si Si Si O O Si O Si Si O O O O O O O O O Si Si Si Si O O O O Si Si Si Si O O O O O O Si O Si Si Si O Si Si O O O Si O O O O O O O Hf O O Hf O O O Hf Hf O Hf O Hf Hf Hf Hf O Hf O O Hf O O O Hf Hf Hf O O O O O O O O O O O O Hf Hf O Hf Hf O O O Hf O O Hf O O O O O Hf O O O O O O Hf O O Hf O O O O Hf Mg O O O O Mg Mg Mg O O O O Mg O O O O Mg W W", "tags": "00000010100110011001011100111000000101111111001101010010101110101011111111121122221111221121212211222221111222121122121111112121212212212211222211111111111111111111", "positions_angstrom": [[5.554, 1.892, 6.472], [6.562, 4.452, 5.963], [10.26, 9.547, 7.909], [0.335, 1.472, 9.028], [4.855, 10.169, 7.836], [3.696, 0.195, 5.495], [8.131, 5.158, 12.164], [0.95, 10.071, 5.582], [1.394, 8.413, 12.553], [6.982, 8.707, 7.937], [5.445, 3.518, 6.766], [3.964, 5.738, 15.425], [4.298, 0.604, 11.845], [2.313, 3.588, 6.399], [0.058, 5.784, 8.175], [3.572, 7.252, 9.955], [2.046, 5.76, 12.752], [0.138, 5.9, 6.56], [1.889, 1.726, 8.632], [5.09, 4.946, 14.589], [4.656, 7.613, 8.741], [2.069, 6.989, 9.417], [1.143, 7.032, 13.363], [7.92, 3.742, 9.932], [2.177, 0.62, 5.956], [10.296, 10.442, 9.238], [4.711, 0.402, 15.245], [1.805, 0.601, 12.283], [8.418, 2.534, 12.166], [8.821, 9.131, 5.878], [3.919, 3.954, 6.308], [5.776, 3.847, 8.356], [0.394, 7.495, 6.21], [2.238, 0.575, 7.564], [6.264, 9.827, 5.696], [4.78, 9.554, 11.486], [7.304, 8.705, 6.324], [2.929, 1.51, 11.566], [0.853, 5.894, 9.583], [10.07, 6.587, 13.229], [8.883, 10.448, 10.089], [6.346, 5.773, 10.341], [3.593, 8.547, 10.952], [1.702, 4.365, 11.881], [7.601, 5.665, 6.406], [6.919, 4.729, 9.16], [8.506, 9.908, 11.628], [5.477, 8.881, 12.787], [7.612, 5.646, 8.028], [3.969, 5.88, 10.838], [9.173, 5.46, 5.959], [9.926, 10.243, 12.493], [2.057, 3.175, 7.947], [10.387, 9.056, 6.366], [0.831, 9.697, 10.289], [5.102, 0.3, 6.352], [5.287, 5.178, 11.466], [5.566, 8.991, 8.702], [1.624, 4.616, 10.267], [0.89, 9.814, 11.909], [7.604, 3.682, 11.53], [7.103, 7.134, 5.869], [5.418, 5.699, 13.07], [1.957, 2.213, 5.533], [9.716, 5.517, 12.075], [1.336, 4.87, 6.049], [5.803, 9.55, 10.208], [5.92, 3.676, 11.647], [2.71, 3.079, 12.127], [10.173, 6.208, 10.667], [2.812, 1.615, 9.956], [7.512, 0.26, 12.593], [3.295, 0.575, 19.431], [7.479, 0.758, 15.147], [0.815, 6.26, 17.349], [1.433, 7.22, 21.972], [8.41, 3.416, 14.765], [8.942, 4.717, 18.457], [8.432, 5.854, 23.448], [10.183, 4.555, 23.077], [4.935, 1.971, 21.975], [4.935, 5.852, 23.444], [10.302, 6.204, 19.159], [8.351, 2.224, 19.876], [8.733, 1.656, 13.93], [10.28, 9.765, 19.43], [6.681, 9.804, 23.074], [6.686, 4.558, 23.075], [6.547, 7.02, 17.899], [6.565, 8.644, 19.073], [6.681, 8.331, 21.682], [3.364, 5.566, 18.511], [1.432, 1.969, 21.976], [5.045, 7.204, 19.898], [1.432, 8.66, 23.497], [8.431, 0.602, 23.452], [10.126, 7.596, 16.288], [9.867, 2.829, 18.76], [10.181, 9.806, 23.075], [3.184, 3.081, 21.691], [10.183, 3.081, 21.689], [8.43, 8.661, 23.494], [4.936, 3.411, 23.502], [0.132, 4.161, 12.305], [1.452, 7.077, 19.942], [2.527, 1.874, 15.19], [4.577, 9.516, 19.148], [4.929, 0.602, 23.447], [10.183, 8.331, 21.685], [3.183, 8.332, 21.685], [9.085, 9.282, 16.106], [8.432, 7.219, 21.97], [2.509, 3.646, 18.754], [1.877, 9.567, 19.369], [4.932, 7.22, 21.97], [3.184, 4.555, 23.077], [1.722, 1.96, 19.795], [1.434, 5.85, 23.445], [10.23, 0.692, 18.045], [8.05, 4.373, 16.448], [10.143, 8.175, 18.287], [0.792, 4.366, 19.354], [5.081, 5.773, 17.404], [1.294, 7.306, 14.941], [8.434, 3.412, 23.502], [8.22, 9.86, 19.116], [10.18, 5.802, 21.49], [8.902, 6.12, 16.037], [8.433, 1.969, 21.977], [6.409, 9.711, 17.334], [1.432, 3.409, 23.505], [3.175, 0.553, 21.49], [4.687, 2.061, 19.777], [3.183, 5.804, 21.491], [10.178, 0.553, 21.492], [3.215, 7.757, 19.234], [4.932, 8.66, 23.498], [6.68, 0.554, 21.491], [8.155, 0.22, 17.019], [5.892, 1.997, 17.055], [1.43, 0.601, 23.449], [6.684, 5.804, 21.487], [6.686, 3.082, 21.688], [3.181, 9.807, 23.075], [6.141, 10.414, 13.951], [1.526, 9.94, 16.315], [4.86, 3.315, 14.579], [6.275, 4.406, 18.276], [6.301, 5.179, 15.65], [2.437, 6.535, 16.335], [4.444, 9.661, 16.895], [7.215, 5.624, 19.499], [8.545, 2.463, 17.254], [3.74, 3.507, 17.061], [8.427, 7.092, 19.889], [3.376, 0.964, 17.407], [6.478, 2.556, 19.028], [10.371, 1.328, 15.129], [3.724, 7.781, 17.261], [8.195, 8.35, 11.666], [1.157, 2.745, 17.389], [6.827, 7.405, 12.468], [4.448, 2.089, 16.039], [1.265, 1.17, 16.245]]}, "structure_after_r2SCAN": {"cell_angstrom": [10.5, 10.5, 29.0], "elements": "O O O O O O O O O O Si O O Si O Si O Si Si Si O O Si O Si Si O O O O O O O O O Si Si Si Si O O O O Si Si Si Si O O O O O O Si O Si Si Si O Si Si O O O Si O O O O O O O Hf O O Hf O O O Hf Hf O Hf O Hf Hf Hf Hf O Hf O O Hf O O O Hf Hf Hf O O O O O O O O O O O O Hf Hf O Hf Hf O O O Hf O O Hf O O O O O Hf O O O O O O Hf O O Hf O O O O Hf Mg O O O O Mg Mg Mg O O O O Mg O O O O Mg W W", "tags": "00000010100110011001011100111000000101111111001101010010101110101011111111121122221111221121212211222221111222121122121111112121212212212211222211111111111111111111", "positions_angstrom": [[5.554, 1.892, 6.472], [6.562, 4.452, 5.963], [10.26, 9.547, 7.909], [0.335, 1.472, 9.028], [4.855, 10.169, 7.836], [3.696, 0.195, 5.495], [8.212, 5.044, 12.141], [0.95, 10.071, 5.582], [1.41, 8.381, 12.464], [6.982, 8.707, 7.937], [5.445, 3.518, 6.766], [4.153, 5.595, 15.269], [4.286, 0.496, 11.82], [2.313, 3.588, 6.399], [0.058, 5.784, 8.175], [3.602, 7.167, 9.942], [2.145, 5.723, 12.589], [0.138, 5.9, 6.56], [1.889, 1.726, 8.632], [5.259, 4.806, 14.43], [4.656, 7.613, 8.741], [2.09, 6.926, 9.42], [1.268, 6.973, 13.242], [7.985, 3.755, 9.843], [2.177, 0.62, 5.956], [10.296, 10.442, 9.238], [4.887, 0.253, 15.063], [1.791, 0.586, 12.241], [8.55, 2.416, 11.96], [8.821, 9.131, 5.878], [3.919, 3.954, 6.308], [5.776, 3.847, 8.356], [0.394, 7.495, 6.21], [2.238, 0.575, 7.564], [6.264, 9.827, 5.696], [4.812, 9.462, 11.498], [7.304, 8.705, 6.324], [2.961, 1.446, 11.54], [0.871, 5.835, 9.572], [10.187, 6.514, 13.213], [8.871, 10.42, 10.022], [6.414, 5.79, 10.344], [3.652, 8.408, 10.996], [1.772, 4.292, 11.807], [7.601, 5.665, 6.406], [6.919, 4.729, 9.16], [8.509, 9.841, 11.534], [5.573, 8.766, 12.744], [7.612, 5.646, 8.028], [4.018, 5.73, 10.705], [9.173, 5.46, 5.959], [9.921, 10.198, 12.42], [2.057, 3.175, 7.947], [10.387, 9.056, 6.366], [0.847, 9.686, 10.248], [5.102, 0.3, 6.352], [5.337, 5.085, 11.381], [5.566, 8.991, 8.702], [1.629, 4.519, 10.194], [0.9, 9.787, 11.864], [7.699, 3.592, 11.437], [7.103, 7.134, 5.869], [5.505, 5.618, 12.943], [1.957, 2.213, 5.533], [9.792, 5.422, 12.091], [1.336, 4.87, 6.049], [5.808, 9.524, 10.202], [6.002, 3.596, 11.498], [2.795, 3.029, 12.062], [10.22, 6.127, 10.679], [2.832, 1.569, 9.93], [7.504, 0.22, 12.429], [3.579, 0.431, 19.164], [7.71, 0.615, 14.976], [1.003, 6.035, 17.089], [1.73, 7.037, 21.689], [8.56, 3.297, 14.556], [9.173, 4.543, 18.255], [8.73, 5.671, 23.164], [10.481, 4.372, 22.793], [5.233, 1.788, 21.692], [5.233, 5.668, 23.161], [10.558, 6.046, 18.906], [8.628, 2.01, 19.602], [8.894, 1.55, 13.742], [10.582, 9.603, 19.178], [6.979, 9.62, 22.791], [6.983, 4.375, 22.792], [6.852, 6.907, 17.6], [6.862, 8.493, 18.808], [6.979, 8.148, 21.399], [3.572, 5.43, 18.228], [1.73, 1.786, 21.693], [5.339, 7.003, 19.588], [1.729, 8.477, 23.214], [8.728, 0.418, 23.168], [10.331, 7.416, 16.049], [10.133, 2.674, 18.522], [10.478, 9.622, 22.792], [3.481, 2.897, 21.407], [10.481, 2.898, 21.405], [8.727, 8.477, 23.211], [5.234, 3.228, 23.218], [0.228, 4.083, 12.306], [1.722, 6.923, 19.661], [2.73, 1.756, 14.924], [4.855, 9.366, 18.9], [5.227, 0.418, 23.163], [10.481, 8.147, 21.402], [3.48, 8.149, 21.401], [9.313, 9.106, 15.837], [8.73, 7.036, 21.686], [2.734, 3.514, 18.493], [2.166, 9.414, 19.11], [5.23, 7.036, 21.687], [3.482, 4.372, 22.794], [1.997, 1.803, 19.527], [1.731, 5.667, 23.162], [10.526, 0.526, 17.775], [8.232, 4.218, 16.269], [10.429, 8.018, 18.022], [1.04, 4.21, 19.126], [5.331, 5.691, 17.201], [1.546, 7.213, 14.794], [8.731, 3.229, 23.218], [8.529, 9.685, 18.847], [10.478, 5.619, 21.206], [9.091, 5.946, 15.853], [8.731, 1.785, 21.693], [6.682, 9.597, 17.102], [1.73, 3.226, 23.221], [3.473, 0.37, 21.207], [4.998, 1.87, 19.508], [3.48, 5.621, 21.207], [10.476, 0.37, 21.208], [3.484, 7.628, 19.008], [5.23, 8.476, 23.215], [6.978, 0.37, 21.207], [8.46, 0.063, 16.8], [6.122, 1.927, 16.761], [1.727, 0.417, 23.166], [6.982, 5.62, 21.204], [6.983, 2.899, 21.404], [3.479, 9.623, 22.792], [6.335, 10.247, 13.885], [1.77, 9.819, 16.032], [5.046, 3.189, 14.316], [6.523, 4.275, 18.023], [6.498, 5.04, 15.443], [2.657, 6.382, 16.184], [4.705, 9.53, 16.69], [7.487, 5.476, 19.236], [8.8, 2.304, 17.019], [3.94, 3.362, 16.8], [8.694, 6.949, 19.607], [3.595, 0.846, 17.163], [6.76, 2.412, 18.77], [10.562, 1.202, 14.895], [3.98, 7.659, 17.033], [8.257, 8.278, 11.576], [1.382, 2.614, 17.14], [6.884, 7.278, 12.307], [4.652, 1.972, 15.795], [1.482, 1.038, 15.987]]}, "run_times": ["melt and quench of 2 cells with the learned potential PET-MAD, 64 runs (164 atoms): 1,999 to 5,488 s each on 4 vCPUs (AMD EPYC, Intel Xeon).", "r²SCAN relaxation, 128 runs (164 atoms): 104 to 896 s each on 16 vCPUs (AMD EPYC, Intel Xeon).", "HSE06 single point, 4 runs (164 atoms): 408 to 715 s each on 16 vCPUs (AMD EPYC, Intel Xeon)."]}